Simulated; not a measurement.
{"formula": "La2CoSnO6", "space_group": "P2_1/c", "property": "band gap and magnetic moments under pressure", "method": {"name": "r²SCAN+U (U = 2.3 eV on Co), from cells of slightly less and more volume with the shape and atoms relaxed, at 0 K", "program": "dft", "known_error": "In our tests of r²SCAN on nine mostly stiff crystals without moments, the gap's dE/d ln V was on average 1.0 eV from the measured one and its dE/dP 7 meV per GPa, though a soft crystal's error per GPa can be many times that, and those tests say nothing of a magnet's slopes."}, "notes": ["The slopes leave out spin–orbit coupling, which can change them.", "The remaining notes are on the crystal's structure and ground state.", "In our tests on oxides, the gap in r²SCAN with a U missed measured ones by 0.5 eV on average, and was about as often too wide as too narrow.", "r²SCAN+U can choose the wrong magnetic order, or give one to a crystal that really has none."], "caution": "Some of these results are doubtful; see the notes after them.", "values": {"gap_slope_with_pressure_meV_per_GPa": null, "gap_slope_with_log_volume_eV": null, "least_direct_gap_slope_with_log_volume_eV": null, "log_moment_slope_with_log_volume": 0.02, "hydrostatic_bulk_modulus_GPa": 156}, "structure": {"cell": {"a": 5.645, "b": 5.79, "c": 9.808, "beta": 124.94}, "sites": [["La", "4e", 0.2368, 0.0489, 0.7496], ["Co", "2a", 0, 0, 0], ["Sn", "2d", 0.5, 0, 0.5], ["O", "4e", 0.158, 0.2013, 0.4506], ["O", "4e", 0.2486, 0.7087, 0.4475], ["O", "4e", 0.3493, 0.0305, 0.2532]], "relaxed_in": "r²SCAN+U (U = 2.3 eV on Co)", "starting_structure": "a calculated one from the Alexandria database"}, "ground_state": {"method": "r²SCAN+U", "program": "dft", "energy_above_hull_meV_per_atom": 0, "band_gap_eV": 3.43, "band_gap_with_spin_orbit_eV": 3.42, "magnetic_order": "antiferromagnetic"}, "notes_on_the_results": {"notes": ["With 2% less and more volume (steps of 0.02 in ln V), and the shape and atoms relaxed, in the same magnetic order, the pressure changes by +3.26 and −2.97 GPa, which is a bulk modulus of 156 GPa. Each 1% of volume changes a by 0.27%, b by 0.39% and c by 0.31%, and the angles too.", "The r²SCAN+U gap changes by −23 meV when squeezed and by +12 meV when stretched. Those make no single slope. The squeezed side alone gives a dE/d ln V of 1.15 eV and the stretched side 0.58, and neither counts as a result.", "The least direct gap changes by −23 meV when squeezed and by +12 meV when stretched. Those make no single slope. The squeezed side alone gives a dE/d ln V of 1.15 eV and the stretched side 0.58, and neither counts as a result.", "The integral of the spin density's size, which is 0.30 μB per atom, changes by −0.03% when squeezed and by +0.03% when stretched, so d ln m/d ln V is 0.02."]}, "run_times": {"this_property": ["r²SCAN+U relaxation in a fixed cell, 11 runs (40 atoms, 80 k-points, spin-polarised): from 80 s (3 steps) to 2.9 min (4 steps) on 16 vCPUs (AMD EPYC), summing to 22 min.", "r²SCAN+U single point with band energies, 3 runs (40 atoms, 80 k-points, bands at 55 k-points, spin-polarised): 89 s to 2.5 min each on 16 vCPUs (AMD EPYC), summing to 5.7 min.", "Together these used 7.5 vCPU-hours."]}}